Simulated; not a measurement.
{"material": "amorphous SiO₂/largely crystalline HfO₂ with an oxide layer of 75% Be and 25% Y", "family": "dipole layers between amorphous silica and largely crystalline hafnia", "design": {"dopant": "Be", "codopant": "Y", "share": 25}, "added_cations_1e14_per_cm2": {"Be": 5.44, "Y": 1.81}, "method": "Learned potentials made this structure. NEP89 quenched the two films, and PET-MAD relaxed them, and then, with every mass set to 25 u, melted the middle of the stack at 5000 K, held it at 3200 K for 4.5 ps, cooled it to 1400 K in 9 ps and then to 100 K, and relaxed it. r²SCAN at 500 eV (PAW, Γ point, dipole correction) then relaxed it for up to 12 steps, towards 0.12 eV/Å. Atoms tagged 0 stayed where the potentials put them, and those tagged 2 moved as one body. The undoped stacks' and crystalline oxides' values were calculated beforehand in the DFT code, with the same PAW files. A threshold shift is the vacuum step of a blank, which is the same stack with a layer of HfO₂, less this stack's.", "check_against_measurements": "This method missed its check: for six elements, differences between mean shifts were 0.32 V off, where 0.25 was allowed and predicting no change gives 0.44. That supports a large change's direction, and not its size. The other quantities are unchecked. No measured shift was compared for Be. Measured with Y alone, in other stacks: −0.14 V for 0.1 nm of its oxide, and −0.22 V for 0.7 nm (Zheng et al., IEEE Transactions on Electron Devices, 2022).", "limits": "There is no silicon channel, gate metal or fixed charge, and the layer was put at the interface by hand. The potentials have no explicit long-range electrostatics. PET-MAD's energies favour large dipoles more than r²SCAN's do, so it probably exaggerates differences between layers. The slab's free faces can set its gap. The melt's height is fixed by an assumed volume for each oxide, which the added thickness mostly repeats.", "note": "This is one small glass. Its step scatters from glass to glass by 0.6 to 1.2 V, depending on the layer, so only the mean of many is a prediction. A state's shares are as the DFT code divides it among the atoms, and another division would give other shares.", "zero_of_the_shifts": "The blank only adds HfO₂ to HfO₂, which should shift nothing, yet its vacuum step lies 0.26 ± 0.05 V from that of the stack with no layer, for an unknown cause. So the zero of these shifts is unsure by about that much, and those from the blank were mostly more negative than the measured ones. This layer's mean shift is negative from the blank and positive from the stack with no layer, so the calculation doesn't show which way it moves a threshold.", "threshold_shift_of_all_cells_V": {"mean": -0.084, "standard_error": 0.073, "cells": 128, "mean_from_the_stack_with_no_layer": 0.18}, "r2SCAN": {"vacuum_step_hafnia_less_silica_eV": 0.543, "slab_gap_eV": 3.231, "highest_filled_state_shares": {"O": 0.95, "Si": 0.0, "Hf": 0.05, "Be": 0.0, "Y": 0.0}, "lowest_empty_state_shares": {"O": 0.46, "Si": 0.07, "Hf": 0.42, "Be": 0.03, "Y": 0.03}, "threshold_shift_V": -1.958, "largest_force_left_eV_per_angstrom": 0.104, "dopants": {"Be": {"effective_coordination_number": 2.93, "oxygen_bond_angstrom": 1.564, "share_of_its_oxygens_on_Si": 0.56, "share_of_its_oxygens_on_Hf": 0.5}, "Y": {"effective_coordination_number": 5.59, "oxygen_bond_angstrom": 2.302, "share_of_its_oxygens_on_Si": 0.46, "share_of_its_oxygens_on_Hf": 0.77}}, "Si_O_Si_bridges": 39, "oxygens_on_one_Si": 17, "O_O_bonds": 0}, "structure_from_the_learned_potentials": {"cell_angstrom": [10.5, 10.5, 28.0], "elements": "O O O O O Si Si O Si Si Si O Si Si O O O Si O Si Si O O Si Si Si O O O O O Si O O O O O O O O Si O O O Si O O O O O O O O Si O O O Si Si O Si Si Si O Si O Si O O O O O Hf O O O Hf O Hf O O O O O O O Hf O O O Hf Hf O O O O Hf O O O O O O Hf Hf O Hf O Hf O O Hf O O Hf Hf O O Hf O Hf O Hf O Hf O Hf O O Hf O Hf O O Hf O O O O O O O Hf Hf O O O O Be O O O O Be Y Be O Be Be Y Be", "tags": "10101100000011110010110100110001001100111010000101011100101101001011011021122222121211221221222121211111111222211122211221121112221212122121121111111111111111111", "positions_angstrom": [[9.403, 7.351, 10.544], [6.463, 9.793, 5.237], [5.863, 5.32, 14.15], [7.145, 3.904, 5.617], [9.19, 0.937, 14.28], [9.288, 0.73, 8.963], [5.062, 9.721, 6.075], [4.737, 3.018, 6.161], [2.286, 0.317, 6.154], [1.471, 7.931, 7.423], [6.609, 5.971, 8.51], [3.157, 4.156, 7.891], [1.404, 4.435, 14.173], [8.452, 6.097, 10.892], [1.063, 8.109, 9.018], [0.671, 2.971, 14.561], [5.326, 6.929, 8.135], [5.747, 4.28, 6.352], [2.076, 4.186, 12.703], [3.699, 2.698, 7.35], [0.088, 8.542, 10.265], [4.977, 2.365, 11.2], [3.79, 0.089, 5.518], [6.22, 1.93, 12.204], [8.681, 3.822, 6.185], [6.807, 9.943, 8.504], [9.812, 9.96, 9.786], [4.43, 7.446, 10.683], [4.597, 8.189, 5.965], [6.177, 4.528, 7.903], [0.676, 4.201, 8.529], [3.881, 1.882, 10.067], [8.748, 3.639, 7.805], [8.982, 10.395, 5.297], [7.732, 5.74, 12.256], [6.906, 6.459, 10.069], [1.889, 9.407, 6.866], [8.011, 6.479, 7.789], [9.665, 2.211, 9.755], [7.659, 0.757, 8.947], [2.228, 4.34, 9.214], [4.516, 2.015, 8.569], [7.585, 2.314, 11.505], [9.978, 0.842, 7.514], [9.97, 1.032, 5.898], [5.452, 10.163, 7.614], [8.366, 7.775, 5.474], [2.576, 2.979, 10.108], [2.732, 6.909, 7.171], [0.791, 8.843, 11.629], [0.962, 0.732, 5.29], [4.681, 9.062, 13.68], [3.134, 0.629, 10.668], [3.522, 8.452, 14.639], [9.45, 2.54, 5.538], [2.49, 1.681, 7.028], [6.563, 8.232, 12.147], [7.912, 9.303, 5.816], [5.908, 7.908, 10.716], [6.44, 9.077, 9.774], [9.066, 6.73, 6.529], [9.718, 2.394, 13.903], [4.341, 6.862, 6.826], [4.889, 5.607, 5.921], [6.205, 9.397, 13.275], [9.337, 5.275, 5.847], [9.719, 3.769, 9.056], [7.228, 9.132, 14.508], [0.046, 7.358, 6.859], [2.616, 5.591, 10.08], [9.069, 4.749, 10.176], [7.828, 9.237, 7.449], [9.63, 9.356, 21.223], [9.414, 6.674, 18.445], [8.702, 10.202, 17.22], [0.243, 0.606, 20.944], [6.961, 7.606, 22.314], [5.81, 2.356, 22.754], [4.37, 2.354, 21.234], [3.002, 9.348, 22.696], [4.434, 9.409, 19.073], [0.558, 5.856, 22.76], [3.249, 2.128, 13.831], [5.81, 5.859, 22.754], [10.155, 2.36, 12.304], [1.68, 1.776, 18.531], [6.962, 4.107, 22.32], [3.001, 5.851, 22.708], [4.262, 7.303, 15.529], [0.243, 4.104, 20.947], [9.627, 2.356, 21.226], [3.339, 5.833, 16.73], [2.965, 0.604, 20.749], [5.49, 4.104, 20.938], [3.002, 2.347, 22.713], [2.273, 7.839, 13.793], [9.629, 5.856, 21.222], [6.34, 2.555, 16.472], [0.558, 2.354, 22.763], [2.853, 4.687, 14.964], [5.168, 4.923, 16.649], [3.595, 1.435, 16.72], [8.731, 7.845, 16.275], [2.208, 0.855, 15.243], [4.096, 3.979, 13.421], [6.349, 7.883, 17.82], [1.764, 7.51, 18.891], [5.492, 7.602, 20.928], [4.373, 5.852, 21.233], [2.968, 7.592, 20.748], [8.249, 2.36, 22.692], [8.318, 8.336, 18.238], [3.024, 9.618, 15.626], [3.74, 7.006, 18.359], [1.71, 7.602, 22.333], [1.708, 4.101, 22.339], [8.218, 4.106, 20.735], [2.876, 4.131, 17.72], [9.22, 9.751, 15.326], [8.218, 0.61, 20.734], [6.959, 0.607, 22.317], [1.237, 5.719, 19.374], [3.217, 0.475, 18.603], [8.249, 9.357, 22.684], [1.055, 3.746, 18.795], [4.469, 2.13, 19.123], [6.966, 3.883, 15.213], [2.966, 4.094, 20.755], [0.559, 9.354, 22.761], [4.375, 9.352, 21.226], [9.748, 9.346, 19.215], [1.71, 0.602, 22.335], [0.072, 4.25, 17.191], [0.246, 7.607, 20.939], [4.636, 3.011, 17.397], [5.81, 9.356, 22.747], [8.25, 5.86, 22.686], [0.486, 0.439, 16.259], [8.22, 7.604, 20.732], [9.896, 2.341, 19.104], [1.439, 6.859, 16.917], [5.488, 0.606, 20.932], [10.461, 0.543, 18.285], [9.894, 5.977, 16.652], [0.486, 5.752, 14.516], [1.668, 9.623, 18.539], [8.612, 3.47, 14.235], [5.891, 2.868, 13.513], [6.227, 5.515, 12.643], [10.47, 8.53, 14.271], [6.239, 0.356, 12.595], [7.984, 5.383, 16.086], [1.501, 0.118, 13.503], [1.044, 9.146, 13.123], [6.561, 7.062, 15.737], [9.025, 2.342, 11.304], [4.779, 5.2, 11.918], [4.934, 8.082, 18.468], [3.825, 6.055, 10.918], [1.869, 1.715, 12.113], [0.902, 7.289, 14.298]]}, "structure_after_r2SCAN": {"cell_angstrom": [10.5, 10.5, 28.0], "elements": "O O O O O Si Si O Si Si Si O Si Si O O O Si O Si Si O O Si Si Si O O O O O Si O O O O O O O O Si O O O Si O O O O O O O O Si O O O Si Si O Si Si Si O Si O Si O O O O O Hf O O O Hf O Hf O O O O O O O Hf O O O Hf Hf O O O O Hf O O O O O O Hf Hf O Hf O Hf O O Hf O O Hf Hf O O Hf O Hf O Hf O Hf O Hf O O Hf O Hf O O Hf O O O O O O O Hf Hf O O O O Be O O O O Be Y Be O Be Be Y Be", "tags": "10101100000011110010110100110001001100111010000101011100101101001011011021122222121211221221222121211111111222211122211221121112221212122121121111111111111111111", "positions_angstrom": [[9.404, 7.327, 10.527], [6.463, 9.793, 5.237], [5.907, 5.167, 14.119], [7.145, 3.904, 5.617], [9.272, 0.743, 14.328], [9.296, 0.714, 8.966], [5.062, 9.721, 6.075], [4.737, 3.018, 6.161], [2.286, 0.317, 6.154], [1.471, 7.931, 7.423], [6.609, 5.971, 8.51], [3.157, 4.156, 7.891], [1.441, 4.267, 14.158], [8.465, 6.069, 10.895], [1.066, 8.105, 9.012], [0.708, 2.801, 14.526], [5.326, 6.929, 8.135], [5.747, 4.28, 6.352], [2.102, 4.023, 12.681], [3.699, 2.698, 7.35], [0.092, 8.515, 10.268], [4.95, 2.196, 11.215], [3.79, 0.089, 5.518], [6.228, 1.786, 12.199], [8.681, 3.822, 6.185], [6.807, 9.943, 8.504], [9.818, 9.939, 9.779], [4.477, 7.385, 10.726], [4.597, 8.189, 5.965], [6.177, 4.528, 7.903], [0.676, 4.201, 8.529], [3.852, 1.818, 10.045], [8.748, 3.639, 7.805], [8.982, 10.395, 5.297], [7.741, 5.672, 12.24], [6.924, 6.444, 10.058], [1.889, 9.407, 6.866], [8.011, 6.479, 7.789], [9.67, 2.191, 9.749], [7.666, 0.75, 8.935], [2.234, 4.312, 9.227], [4.516, 2.015, 8.569], [7.578, 2.165, 11.46], [9.978, 0.842, 7.514], [9.97, 1.032, 5.898], [5.452, 10.163, 7.614], [8.366, 7.775, 5.474], [2.576, 2.938, 10.091], [2.732, 6.909, 7.171], [0.793, 8.791, 11.635], [0.962, 0.732, 5.29], [4.768, 8.861, 13.668], [3.068, 0.547, 10.552], [3.608, 8.247, 14.629], [9.45, 2.54, 5.538], [2.49, 1.681, 7.028], [6.675, 8.181, 12.117], [7.912, 9.303, 5.816], [5.947, 7.874, 10.725], [6.431, 9.051, 9.754], [9.066, 6.73, 6.529], [9.758, 2.195, 13.899], [4.341, 6.862, 6.826], [4.889, 5.607, 5.921], [6.289, 9.262, 13.315], [9.337, 5.275, 5.847], [9.724, 3.748, 9.059], [7.302, 8.968, 14.545], [0.046, 7.358, 6.859], [2.641, 5.559, 10.094], [9.074, 4.728, 10.167], [7.828, 9.237, 7.449], [9.835, 9.108, 21.199], [9.467, 6.355, 18.462], [8.822, 9.982, 17.298], [0.448, 0.358, 20.92], [7.167, 7.357, 22.29], [6.016, 2.108, 22.73], [4.576, 2.106, 21.21], [3.207, 9.099, 22.672], [4.614, 9.177, 19.052], [0.763, 5.608, 22.736], [3.298, 1.98, 13.827], [6.016, 5.611, 22.73], [10.17, 2.132, 12.29], [1.853, 1.544, 18.527], [7.168, 3.858, 22.296], [3.206, 5.602, 22.684], [4.349, 7.101, 15.518], [0.449, 3.856, 20.923], [9.833, 2.108, 21.202], [3.422, 5.623, 16.732], [3.17, 0.356, 20.725], [5.696, 3.856, 20.914], [3.207, 2.098, 22.688], [2.356, 7.649, 13.777], [9.834, 5.608, 21.198], [6.465, 2.35, 16.418], [0.764, 2.105, 22.739], [2.888, 4.523, 14.946], [5.275, 4.721, 16.591], [3.731, 1.23, 16.699], [8.857, 7.643, 16.316], [2.315, 0.676, 15.269], [4.133, 3.84, 13.406], [6.476, 7.629, 17.832], [1.88, 7.308, 18.916], [5.697, 7.354, 20.904], [4.579, 5.604, 21.209], [3.173, 7.344, 20.724], [8.455, 2.112, 22.668], [8.45, 8.076, 18.297], [3.118, 9.429, 15.6], [3.855, 6.795, 18.323], [1.916, 7.353, 22.309], [1.914, 3.853, 22.315], [8.424, 3.858, 20.711], [3.013, 3.9, 17.688], [9.322, 9.567, 15.408], [8.423, 0.362, 20.71], [7.164, 0.358, 22.293], [1.376, 5.485, 19.323], [3.397, 0.252, 18.602], [8.455, 9.108, 22.66], [1.191, 3.508, 18.758], [4.669, 1.899, 19.09], [7.022, 3.724, 15.189], [3.171, 3.846, 20.731], [0.765, 9.106, 22.737], [4.58, 9.104, 21.202], [10.0, 9.008, 19.181], [1.916, 0.354, 22.311], [0.231, 4.02, 17.131], [0.452, 7.358, 20.915], [4.782, 2.795, 17.377], [6.016, 9.108, 22.723], [8.456, 5.612, 22.662], [0.594, 0.221, 16.276], [8.426, 7.356, 20.708], [10.065, 2.107, 19.077], [1.529, 6.663, 16.91], [5.694, 0.358, 20.908], [10.626, 0.293, 18.318], [9.993, 5.747, 16.671], [0.536, 5.588, 14.491], [1.864, 9.406, 18.516], [8.636, 3.275, 14.158], [5.913, 2.739, 13.486], [6.241, 5.389, 12.625], [10.556, 8.361, 14.28], [6.27, 0.233, 12.647], [8.088, 5.19, 16.033], [1.587, -0.046, 13.522], [1.075, 9.008, 13.147], [6.666, 6.875, 15.755], [9.028, 2.228, 11.314], [4.808, 5.087, 11.884], [5.061, 7.84, 18.455], [3.864, 5.99, 10.943], [1.899, 1.546, 12.137], [0.982, 7.12, 14.309]]}, "run_times": ["melt and quench of 2 cells with the learned potential PET-MAD, 64 runs (161 atoms): 2,073 to 7,025 s each on 4 vCPUs (AMD EPYC, Intel Xeon).", "r²SCAN relaxation, 128 runs (161 atoms): 112 to 794 s each on 16 vCPUs (AMD EPYC, Intel Xeon).", "HSE06 single point, 4 runs (161 atoms): 350 to 705 s each on 16 vCPUs (AMD EPYC, Intel Xeon)."]}